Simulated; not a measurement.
{"formula": "BaAg2GeS4", "space_group": "I222", "property": "lattice thermal conductivity", "of": {"temperature_K": 300}, "method": {"name": "the phonons' Boltzmann equation with three-phonon, four-phonon and isotope scattering, and wave-like tunnelling between branches, on forces from r²SCAN", "program": "The DFT code, phono3py 4.13 and FourPhonon 1.3, with our own scripts for the force constants", "known_error": "In our tests near 300 K, some in PBEsol, crystals that were too anharmonic for this method or had imaginary modes came out at 0.3 to 4 times the measured value."}, "notes": ["The crystal is taken as perfectly ordered, and any mixing of its elements on one kind of site, as in a solid solution, would usually lower the conductivity, and greatly if their masses differ widely.", "Wavevectors q are in the reciprocal axes of the conventional cell.", "The remaining notes are on the crystal's structure and ground state.", "r²SCAN puts Cu's and Ag's filled d levels too high, so such a compound's gap is typically 0.6 to 1.1 eV too narrow, and can close."], "caution": "Some of these results are doubtful; see the notes after them.", "values": {"conductivity_W_per_m_K": null}, "structure": {"cell": {"a": 6.743, "b": 7.038, "c": 8.059}, "sites": [["Ag", "4i", 0, 0, 0.3063], ["Ba", "2b", 0.5, 0, 0], ["Ge", "2d", 0, 0.5, 0], ["S", "8k", 0.1896, 0.315, 0.1577]], "relaxed_in": "r²SCAN", "starting_structure": "a calculated one from the Open Quantum Materials Database"}, "ground_state": {"method": "r²SCAN", "program": "dft", "energy_above_hull_meV_per_atom": 0, "magnetic_order": "none"}, "notes_on_the_results": {"notes": ["The conductivity isn't settled, since at 300 K the calculated widths of its phonons are on average 10.3% of their frequencies, and we trust this perturbation theory only up to 8%. Without four-phonon scattering, whose calculated rates are unsure once they are so high, the mean width would be 3.8%. The fitted force constants give no imaginary phonon.", "The solution itself came to 0.65 W/(m K), as a mean over directions. That and the figures below may be far off, and count as no values. In our tests, crystals that were too anharmonic mostly came out at 0.4 to 0.9 times their measured conductivities, but CuI at 4 times. The force constants were fitted to the forces in 178 randomly displaced supercells, with Born charges found by perturbation theory with r²SCAN.", "By direction, the solution came to 0.89 W/(m K) along a, 0.45 along b and 0.61 along c.", "The heat capacity is 1.61 MJ/(m³ K). In displacements as large as classical thermal motion's, the cubic forces are 21% of the harmonic ones. The strongest bonds set that figure, which says little of a loosely held atom. Over all the modes, most of which carry little heat, the phonons' widths are on average 10.3% of their frequencies, and would be 3.8% without four-phonon scattering. Four-phonon collisions make 26% of the scattering of those that carry the heat.", "Half of the heat is carried by phonons below 29 cm⁻¹, and nine tenths below 166, in a spectrum that reaches 403 and whose widest gap runs from 279 to 357. Half is carried by free paths of over 9.6 nm, in modes that hold 0.66% of the heat capacity. Half is carried by phonons that are faster than 1.7 km/s, and half by those that live longer than 5.7 ps. These medians follow whichever modes still carry the heat, so more scattering can raise them.", "By frequency, in steps of 25 cm⁻¹ from zero, the shares of the heat are 39, 23, 13, 7, 3, 1, 3, 1, 1 and 3%, with 3% above 250. By branch, counted from the lowest at each wavevector, the first 6 carry 19, 29, 15, 0, 3 and 3%, and the other 18 together 32%.", "These are the 8 modes with the largest shares of the heat on this mesh of 1,458 wavevectors, each with its number of equivalent wavevectors, its frequency, speed and lifetime, and their joint share: branch 2 at q = (0, 0, 1/9), ×2, 9 cm⁻¹, 2.0 km/s, 130 ps, 4.9%; branch 3 at q = (1/9, 0, 1/9), ×4, 29 cm⁻¹, 3.9 km/s, 12 ps, 3.5%; branch 3 at q = (1/9, 0, 0), ×2, 25 cm⁻¹, 4.4 km/s, 14 ps, 3.0%; branch 2 at q = (1/9, 1/9, 1/9), ×8, 17 cm⁻¹, 1.8 km/s, 23 ps, 2.6%; branch 3 at q = (0, 0, 1/9), ×2, 15 cm⁻¹, 3.1 km/s, 28 ps, 2.5%; branch 2 at q = (1/9, 1/9, 0), ×4, 15 cm⁻¹, 1.9 km/s, 35 ps, 2.3%; branch 1 at q = (1/9, 0, 0), ×2, 10 cm⁻¹, 1.9 km/s, 39 ps, 1.7%; branch 2 at q = (1/9, 0, 1/9), ×4, 16 cm⁻¹, 2.0 km/s, 20 ps, 1.5%. The modes nearest Γ also stand for the longer waves that the mesh misses, so their shares, and those of the lowest frequencies, depend on the mesh. The four-phonon rates are sampled at random, so the lifetime and share of a mode that is scattered mostly that way can be far off.", "It would be 39% higher without four-phonon scattering, 1% higher with one isotope of each element, and the same by relaxation times. Tunnelling between modes gives 22% of it, or 0.14 W/(m K), which is left out of the shares of the heat above. Our own correction for the longest sound waves, which phono3py's mesh samples poorly, gives 10% of the conductivity. In grains of 100 nm, whose walls scatter every phonon, it is 0.55 W/(m K), or 85% as much. That includes 0.14 W/(m K) of tunnelling, which was calculated again with the walls' scattering added to the modes' widths. Of the heat in those grains, tunnelling aside, half is carried below 35 cm⁻¹ and nine tenths below 199, and the lowest three branches carry 54%. With tunnelling, the conductivity within such a grain is 0.78 W/(m K) along a, 0.39 along b and 0.48 along c. Tunnelling isn't calculated again for the mean values without four-phonon scattering and with one isotope of each element, but is held at 0.14 W/(m K).", "By the fitted force constants, the lowest optical mode at Γ is 48 cm⁻¹, moving the atoms mostly along c, with 100% of its kinetic energy on Ag; and the lowest mode of the waves that double the cell, at the zone-boundary point q = (0, 0, 1), is 34 cm⁻¹, moving the atoms mostly along c, with 100% of its kinetic energy on Ag. Under 40 cm⁻¹ the fit can be off by tens of cm⁻¹, and can hide a weak instability. A mode can be low because its atoms are heavy, so these shares needn't show which atom is held most loosely.", "At 300 K its phonons are strongly damped. Heat then also shifts their frequencies, which is left out, and can change the value by a third or more.", "A separate calculation of its harmonic spectrum, by frozen waves, found no imaginary mode at its own wavevectors."]}, "run_times": {"this_property": ["Drawing of randomly displaced supercells: 1 s on 4 vCPUs (AMD EPYC).", "r²SCAN single point, 102 runs: from 7 s (32 atoms, 12 k-points) to 19 s (40 atoms, 16 k-points) on 16 vCPUs (AMD EPYC), summing to 18 min.", "r²SCAN single point, 80 runs: from 11 s (24 atoms, 9 k-points) to 26 s (24 atoms, 18 k-points) on 4 vCPUs (AMD EPYC), summing to 24 min.", "r²SCAN DFPT permittivity and Born charges with their ground state (8 atoms, 5×5×5 k-mesh, further k-points of its own for the field's response): 28 s on 16 vCPUs (AMD EPYC).", "phono3py and FourPhonon, phonon Boltzmann transport with three-phonon scattering and randomly sampled four-phonon processes, after a fit of force constants to given forces (8 atoms, 1,458 three-phonon q-points): 4.0 min on 16 vCPUs (AMD EPYC).", "Together these used 7.5 vCPU-hours."]}}